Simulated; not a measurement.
{"formula": "KLaFe(CN)6", "space_group": "P-31c", "property": "surface energy and band edges", "of": {"face": "(1 0 -1 0)", "termination": "2 N, with KLaN2 at 0.22 Å beneath it as cut"}, "method": {"name": "r²SCAN on a slab, with HSE06 for the band edges that are marked so", "program": "dft", "known_error": "In our tests on ten faces, ionisation energies were on average 0.4 eV off in HSE06 and 0.8 in r²SCAN, and up to 1.1 and 1.7 too low (MgO), and seven faces' affinities 0.3 and 0.4 eV off on average, and up to 0.9 and 1.2; the surface energy is untested."}, "notes": ["The band edges are the crystal's own, and leave out the face's states in the gap.", "The cut breaks 4.5 K–N (2.88 Å) and 4.5 La–N (2.52 Å) bonds per nm², for the two new faces together.", "The slab is bare and stoichiometric. A learned potential (PET-OMat) chose its cut and starting positions, from which r²SCAN relaxed it, with its middle held. A reconstruction may have been missed.", "The remaining notes are on the crystal's structure and ground state.", "The gap in r²SCAN is typically 20 to 30% too narrow, by our tests."], "caution": "Some of these results are doubtful; see the notes after them.", "structure": {"cell": {"a": 7.164, "c": 12.322}, "sites": [["K", "2c", "1/3", "2/3", 0.25], ["La", "2d", "2/3", "1/3", 0.25], ["Fe", "2b", 0, 0, 0], ["C", "12i", 0.0225, 0.2246, 0.5871], ["N", "12i", 0.038, 0.3666, 0.6411]], "relaxed_in": "r²SCAN", "starting_structure": "a measured one from the Crystallography Open Database", "slab": {"atoms": 90, "thickness_A": 18.6, "surface_cell": {"a": 7.16, "b": 12.32, "gamma": 90.0}}}, "values": {"surface_energy_J_per_m2": 0.51, "ionisation_energy_eV": 5.66, "electron_affinity_eV": 1.85, "ionisation_energy_hse06_eV": 6.44, "electron_affinity_hse06_eV": 1.29, "gap_at_face_eV": 2.76, "filled_surface_states_above_valence_top_eV": 0.15, "empty_surface_states_below_conduction_bottom_eV": 0.9, "tensile_surface_stress_averaged_over_directions_N_per_m": 0.2, "outer_atoms_move_out_from_slab_middle_A": {"N": 0.04}}, "ground_state": {"method": "r²SCAN", "program": "dft", "energy_above_hull_meV_per_atom": 131, "magnetic_order": "none"}, "notes_on_the_results": {"notes": ["The band edges in HSE06 rest on its gap for the crystal, of 5.15 eV. If this gap lies between the filled and the empty d levels of Fe, HSE06 may overstate it, since in pyrite it sets such levels over 1 eV farther apart than GW does (Zhang and Jiang, 2021, Front. Chem. 9, 747972)."]}, "run_times": {"this_property": ["The learned potential PET-OMat, first guess at the structure, which DFT may not use (30 atoms): 12 s on 4 vCPUs (AMD EPYC).", "The learned potential PET-OMat, screening and relaxations of candidate slabs, 4 runs: from 3.6 min (at most 128 atoms, 1 face) to 16 min (at most 128 atoms, 12 faces) on 16 vCPUs, summing to 35 min.", "r²SCAN relaxation in a fixed cell, 6 runs (cell with vacuum): from 34 s (60 atoms, 6 k-points, 7 steps) to 3.8 min (180 atoms, 4 k-points, 8 steps) on 16 vCPUs (AMD EPYC), summing to 11 min.", "r²SCAN single point, 12 runs: from 16 s (60 atoms, 20 k-points) to 4.2 min (90 atoms, 32 k-points, cell with vacuum) on 16 vCPUs (AMD EPYC), summing to 13 min.", "r²SCAN single point, 4 runs: from 24 s (30 atoms, 30 k-points) to 35 s (60 atoms, 2 k-points, cell with vacuum) on 4 vCPUs (AMD EPYC), summing to 1.9 min.", "r²SCAN single point with band energies, 3 runs (cell with vacuum): from 44 s (90 atoms, 6 k-points, bands at 17 k-points) to 3.5 min (180 atoms, 4 k-points, bands at 14 k-points) on 16 vCPUs, summing to 6.0 min.", "r²SCAN single point with band energies, 2 runs (30 atoms, bands at 1 k-point): 12 s (12 k-points) and 14 s (18 k-points) on 4 vCPUs (AMD EPYC).", "HSE06 single point with band energies (30 atoms, 12 k-points, bands at 1 k-point): 18 s on 16 vCPUs (AMD EPYC).", "HSE06 single point, 3 runs (cell with vacuum): from 42 s (60 atoms, 2 k-points) to 1.7 min (120 atoms, 1 k-point) on 16 vCPUs (AMD EPYC), summing to 4.1 min.", "Together these used 19 vCPU-hours.", "These runs were for 4 cuts of its faces together."]}}